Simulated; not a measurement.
{"subject": "Segregation of Zr to the coincidence interface of Cu(111) with Si-terminated 3C-SiC(111)", "series": ["Guests at the coincidence interface of Cu(111) with Si-terminated 3C-SiC(111), in which the guest changes", "Zr at the interfaces of Cu (fcc), in which the other material or the faces that meet changes"], "method": "Plane-wave PAW r²SCAN, at a cutoff of 450 eV, with no spin–orbit coupling, zero-point energy or entropy. The periodic cell has 163 sites and one guest for every 0.72 nm² of the interface, 9.1 Å from its images. Its size is fixed, and its second interface, whose atoms are held, is 14.4 Å away across the Cu. The learned potential PET-MAD proposed forms at the interface from 25 starts. r²SCAN relaxed 7 of those forms, mostly the likeliest to be lowest. The perfect crystal, in a cell of 108 sites, was searched likewise. The starts had the guest both on sites and in holes, and an atom that it replaces goes to the perfect crystal. A guest beside a vacancy wasn't tried, and a large one may lie lower there. Nor was it tried on the sites of the SiC or inside that, where it may lie lower. Relaxations ran to 0.015 eV/Å, looser than the program's default, on 6 k-points with a Gaussian smearing of 0.25 eV. Each energy is a single point on 34 k-points, at a smearing of 0.15 eV, with a search for lower electronic states, extrapolated to no smearing. In those the program solves a few k-points and interpolates to the rest, which isn't its default, and the search's trials take a coarser mesh. The other cells' meshes are about as dense. The other methods are such single points on r²SCAN's lowest structures, scaled to their own volume of Cu: PBEsol (390 eV, lengths × 0.9964) and RPBE (390 eV, lengths × 1.0269). Neighbours are an element's atoms up to 1.25 times as far as its nearest. A segregation energy is a form's energy less that of the guest's lowest form in the perfect crystal, so a negative one means that the interface binds it. Whether the guest would dissolve or precipitate isn't tested.", "known_errors": "In our tests on 6 cases at interfaces, twice the area moved the lowest segregation energy by 0.04 eV on average (8% of the mean size, and at most 0.11 eV), and the change in the work of separation by 0.07 eV on average (8% of the mean size, and at most 0.18 eV). Harder searches on other potentials found a form over 0.05 eV lower, in the bulk or at the interface, in none of 20 random cases, and on the faces in 4 of 20. None of those tests had a compound wire or SiO2. ", "lab_check": "Too few measurements could be compared to pass or fail our segregation energies at interfaces. Against the only one, a loosely measured enthalpy at Al's interface with Al₂O₃, r²SCAN bound the guest too weakly, by 57% of the measured size.", "clean_interface": {"method": "r²SCAN", "surface_cells_of_wire_and_partner": [13, 9], "angle_between_their_shortest_lattice_vectors_deg": 13.9, "wire_strain_percent": 0, "partner_principal_strains_percent": [-1.4, -1.4], "wire_thickness_A": 14.4, "partner_thickness_A": 10.3, "wire_atoms_in_a_full_layer": 13, "wire_atoms_added_at_the_interface": 0, "wires_outer_layers": [{"atoms": 13, "spacing_from_the_partners_first_layer_A": 2.2}], "pairs_across_the_interface": {"Cu-C": {"shortest_A": 2.81}, "Cu-Si": {"shortest_A": 2.33, "within_2.92_A": {"pairs_per_nm2": 26.4, "mean_A": 2.55}}}, "work_of_separation_J_m2": 3.3, "work_of_parting_one_layer_within_the_wire_J_m2": 2.95, "found_by": "learned potentials' searches over translations and the number of the wire's atoms, with the lowest forms relaxed in r²SCAN. The orientation and termination were chosen, and the interface was kept sharp."}, "in_the_perfect_crystal": [{"form": "in place of Cu", "r²SCAN": {"site_without_the_guest": {"neighbours": "12 Cu at a mean 2.53 Å", "Voronoi_volume_A3": 11.4}, "guest_to_neighbours_A": {"Cu": [2.63, 2.63, 2.63, 2.63, 2.63, 2.63, 2.63, 2.63, 2.63, 2.63, 2.63, 2.63]}, "guest_Voronoi_volume_A3": 12.9, "largest_move_of_the_host_A": 0.11, "guest_Bader_charge_e": 1.51, "guest_Hirshfeld_moment_muB": 0.0}, "PBEsol": {"guest_Hirshfeld_moment_muB": 0.0}, "RPBE": {"guest_Hirshfeld_moment_muB": 0.0}}], "at_the_interface": [{"form": "in place of Cu, 1.0 Å from the plane", "such_places_per_nm2": 4.17, "r²SCAN": {"site_without_the_guest": {"neighbours": "9 Cu at a mean 2.56 Å, 3 Si at a mean 2.78 Å and 1 C at a mean 2.81 Å", "Voronoi_volume_A3": 12.4}, "guest_to_neighbours_A": {"Cu": [2.59, 2.59, 2.63, 2.65, 2.65, 2.7, 2.71, 2.71, 2.76], "C": [2.6], "Si": [2.73, 2.75, 2.85]}, "guest_Voronoi_volume_A3": 13.5, "largest_move_of_the_host_A": 0.34, "guest_Bader_charge_e": 1.52, "guest_Hirshfeld_moment_muB": 0.0, "segregation_energy_eV": -1.07}, "PBEsol": {"guest_Hirshfeld_moment_muB": 0.0}, "RPBE": {"guest_Hirshfeld_moment_muB": 0.0}}, {"form": "in place of Cu, 1.0 Å from the plane", "such_places_per_nm2": 4.17, "r²SCAN": {"site_without_the_guest": {"neighbours": "1 Si at a mean 2.38 Å, 9 Cu at a mean 2.53 Å and 3 C at a mean 3.47 Å", "Voronoi_volume_A3": 12.3}, "guest_off_that_site_A": 0.62, "guest_to_neighbours_A": {"Cu": [2.54, 2.58, 2.65, 2.66, 2.66, 2.67, 2.74, 2.76, 2.76], "C": [2.62], "Si": [2.66, 2.82, 2.91]}, "guest_Voronoi_volume_A3": 13.6, "largest_move_of_the_host_A": 0.63, "guest_Bader_charge_e": 1.51, "guest_Hirshfeld_moment_muB": 0.0, "segregation_energy_eV": -0.78}}, {"form": "in place of Cu, 1.0 Å from the plane (the roomiest site)", "such_places_per_nm2": 4.17, "r²SCAN": {"site_without_the_guest": {"neighbours": "9 Cu at a mean 2.54 Å, 3 Si at a mean 2.83 Å and 3 C at a mean 3.37 Å", "Voronoi_volume_A3": 12.4}, "guest_off_that_site_A": 0.64, "guest_to_neighbours_A": {"Cu": [2.56, 2.59, 2.6, 2.62, 2.67, 2.7, 2.71, 2.75, 2.81], "C": [2.67], "Si": [2.68, 2.73, 3.07]}, "guest_Voronoi_volume_A3": 13.7, "largest_move_of_the_host_A": 0.68, "guest_Bader_charge_e": 1.51, "guest_Hirshfeld_moment_muB": 0.0, "segregation_energy_eV": -0.54}}, {"form": "in place of Cu, 1.0 Å from the plane", "such_places_per_nm2": 4.17, "r²SCAN": {"site_without_the_guest": {"neighbours": "1 Si at a mean 2.39 Å, 9 Cu at a mean 2.53 Å and 4 C at a mean 3.61 Å", "Voronoi_volume_A3": 12.3}, "guest_off_that_site_A": 0.82, "guest_to_neighbours_A": {"Cu": [2.53, 2.58, 2.61, 2.65, 2.69, 2.71, 2.71, 2.72, 2.81], "C": [2.65], "Si": [2.65, 2.79, 3.0]}, "guest_Voronoi_volume_A3": 13.7, "largest_move_of_the_host_A": 0.82, "guest_Bader_charge_e": 1.5, "guest_Hirshfeld_moment_muB": 0.0, "segregation_energy_eV": -0.5}}, {"form": "in place of Cu, 3.2 Å from the plane", "such_places_per_nm2": 4.17, "r²SCAN": {"site_without_the_guest": {"neighbours": "12 Cu at a mean 2.54 Å", "Voronoi_volume_A3": 11.6}, "guest_to_neighbours_A": {"Cu": [2.62, 2.62, 2.62, 2.63, 2.63, 2.66, 2.66, 2.68, 2.71, 2.74, 2.76, 2.76]}, "guest_Voronoi_volume_A3": 13.5, "largest_move_of_the_host_A": 0.39, "guest_Bader_charge_e": 1.53, "guest_Hirshfeld_moment_muB": 0.0, "segregation_energy_eV": -0.36}}, {"form": "in place of Cu, 3.2 Å from the plane", "such_places_per_nm2": 4.17, "r²SCAN": {"site_without_the_guest": {"neighbours": "12 Cu at a mean 2.54 Å", "Voronoi_volume_A3": 11.5}, "guest_to_neighbours_A": {"Cu": [2.6, 2.6, 2.61, 2.63, 2.63, 2.65, 2.66, 2.7, 2.7, 2.71, 2.73, 2.75]}, "guest_Voronoi_volume_A3": 13.3, "largest_move_of_the_host_A": 0.5, "guest_Bader_charge_e": 1.53, "guest_Hirshfeld_moment_muB": 0.0, "segregation_energy_eV": -0.15}}, {"form": "in place of Cu, 3.2 Å from the plane (the tightest site)", "such_places_per_nm2": 4.17, "r²SCAN": {"site_without_the_guest": {"neighbours": "12 Cu at a mean 2.53 Å", "Voronoi_volume_A3": 11.4}, "guest_to_neighbours_A": {"Cu": [2.61, 2.61, 2.62, 2.63, 2.63, 2.63, 2.64, 2.65, 2.65, 2.65, 2.66, 2.67]}, "guest_Voronoi_volume_A3": 13.0, "largest_move_of_the_host_A": 0.24, "guest_Bader_charge_e": 1.49, "guest_Hirshfeld_moment_muB": 0.0, "segregation_energy_eV": -0.06}}], "lowest_form": {"segregation_energy_eV": {"r²SCAN": -1.07, "PBEsol": -1.01, "RPBE": -1.04}, "agreement": "The methods agree on the sign. In r²SCAN, PBEsol and RPBE the interface binds the guest. They span 0.06 eV, or 6% of the largest."}, "cohesion": {"method": "The cell is parted between its two materials by 13 Å of vacuum, with a dipole correction, and relaxed. The change in the work of separation is the guest's energy on the faces less that in its lowest form at the interface (Rice and Wang's measure), so a positive one strengthens it and a negative one embrittles it. This is ideal brittle parting, with no plasticity, and it matters only as far as the guest gathers there. r²SCAN relaxed 4 of the potential's forms on the faces. The two materials stay joined at the cell's second interface.", "lab_check": "This sort missed its lab check, of the sign of a guest's effect on adhesion. With the guest in the lowest form that counted on either face, r²SCAN (in some cases r²SCAN+rVV10) had the right sign in 12 of 13 cases where it lowers a measured adhesion, and in 6 of 11 where it raises one (3 of 11 before we found values on oxides' faces unsound, and stopped counting them). With the guest kept on the wire's face those were 9 of 13 and 9 of 11. Most of the measurements are loose, and a bare face can be far more reactive than a real one.", "doubts": ["Some of these results are doubtful; see the notes after them."], "with_the_guest_on_the_face_of_the_wire": {"form": "in place of Cu, 0.4 Å beyond the outermost plane of the face of Cu", "r²SCAN": {"site_without_the_guest": {"neighbours": "9 Cu at a mean 2.52 Å"}, "guest_off_that_site_A": 0.44, "guest_to_neighbours_A": {"Cu": [2.64, 2.64, 2.64, 2.64, 2.64, 2.64, 2.83, 2.83, 2.84]}, "largest_move_of_the_host_A": 0.1, "guest_Bader_charge_e": 1.45, "guest_Hirshfeld_moment_muB": 0.0, "change_in_work_function_eV": -0.41, "segregation_energy_eV": -0.37}, "PBEsol": {"guest_Hirshfeld_moment_muB": 0.0}, "RPBE": {"guest_Hirshfeld_moment_muB": 0.0}, "change_in_work_of_separation_eV_per_guest": {"r²SCAN": 0.7, "PBEsol": 0.7, "RPBE": 1.04}, "at_this_coverage": {"r²SCAN": {"J_m2": 0.16, "percent_of_the_clean_work": 4.7}}, "agreement": "The methods agree on the sign. In r²SCAN, PBEsol and RPBE it raises the work of this parting, which isn't the easiest. They span 0.34 eV, or 33% of the largest."}, "with_the_guest_on_the_face_of_the_other_material": {"form": "added, 1.9 Å beyond the outermost plane of the face of SiC", "r²SCAN": {"guest_to_neighbours_A": {"C": [2.49], "Si": [2.57, 2.58, 2.58]}, "largest_move_of_the_host_A": 0.08, "guest_Bader_charge_e": 1.09, "guest_Hirshfeld_moment_muB": 0.18, "change_in_work_function_eV": -1.97, "segregation_energy_eV": -0.63}, "PBEsol": {"guest_Hirshfeld_moment_muB": 0.07}, "RPBE": {"guest_Hirshfeld_moment_muB": 0.18}, "change_in_work_of_separation_eV_per_guest": {"r²SCAN": 0.44, "PBEsol": 0.31, "RPBE": 0.55}, "at_this_coverage": {"r²SCAN": {"J_m2": 0.1, "percent_of_the_clean_work": 3.0}}, "agreement": "The methods agree on the sign. In r²SCAN, PBEsol and RPBE it raises the work of separation of the interface. They span 0.24 eV, or 44% of the largest."}, "notes_on_the_results": {"doubts": ["In r²SCAN, PBEsol and RPBE, on the faces, the cell without the guest is magnetic, and the guest can change its moments.", "The clean Cu parts more easily within itself, so this isn't where the joint would break, and its own atoms may also gain by staying on the other face."]}}, "structure": {"about": "The lowest form at the interface, relaxed in r²SCAN, in Å, from the guest outwards. The interface is normal to z.", "cell": [[8.849, 2.189, 0.0], [-6.32, 6.568, 0.0], [0.0, 0.0, 24.691]], "atoms": "Zr 0.00 0.00 0.00; Cu -1.36 -2.19 -0.18; Cu 2.59 -0.01 -0.16; C 0.13 -0.08 2.59; Cu 1.31 -2.28 -0.15; Cu -1.33 2.29 -0.08; Cu 1.27 2.33 -0.07; Cu -2.69 0.06 -0.17; Cu -0.06 -1.44 -2.30; Cu 1.22 0.80 -2.29; Si -0.28 1.71 2.11; Si -1.18 -1.36 2.09; Cu -1.36 0.79 -2.27; Si 1.87 -0.60 2.06; Cu 2.45 -1.41 -2.25; Cu -0.08 2.94 -2.22; Cu -2.59 -1.39 -2.27; Si -3.20 0.90 2.06; C -1.97 2.12 2.76; C -2.82 -0.82 2.74; C 1.02 2.86 2.76; Si 2.68 2.34 2.06; C -0.68 -3.01 2.75; Si 0.99 -3.49 2.05; C 3.10 0.64 2.74; C 2.26 -2.29 2.73; Cu 3.80 -2.17 -0.23; Cu -3.82 2.17 -0.13; Cu 1.19 -3.61 -2.25; Cu 3.72 0.78 -2.29; Cu -1.34 -3.59 -2.27; Cu 2.43 2.99 -2.25; Cu 1.16 -0.66 -4.33; Cu -2.61 2.96 -2.26; Cu -3.90 0.78 -2.26; Si 0.15 -0.09 4.58; Cu -0.11 1.53 -4.32; Cu -1.36 -0.66 -4.33; Cu 5.01 0.05 -0.26; Cu -5.19 0.03 -0.19; Si 4.77 0.16 2.06; Cu -0.10 -2.86 -4.35; Cu 2.43 1.54 -4.35; Si 3.95 -2.76 2.06; Cu -2.65 1.53 -4.33; Si -1.95 2.11 4.64; C -1.52 0.39 5.23; Si -2.80 -0.82 4.62; C 1.42 1.12 5.22; Si 1.01 2.84 4.64; C 0.58 -1.78 5.23; Si -0.68 -3.01 4.63; Si 3.11 0.64 4.62; Si 2.27 -2.28 4.62; Cu 4.99 -1.41 -2.29; Cu 2.42 -2.85 -4.31; Cu 3.68 -0.66 -4.33; C -4.90 1.37 2.72; Cu 1.14 3.72 -4.31; Cu -2.63 -2.84 -4.33; Cu -1.37 3.71 -4.32; Cu -3.90 -0.66 -4.32; C 5.22 -1.54 2.72; C -0.68 3.32 5.26; C -2.37 -2.52 5.25; Cu -0.14 0.09 -6.39; C 3.53 -1.07 5.24; Cu 6.30 -2.13 -0.21; Cu -6.34 2.28 -0.14; Cu 2.39 0.09 -6.38; Cu 1.13 -2.10 -6.39; Cu -1.40 -2.10 -6.39; Cu 1.12 2.28 -6.38; Si -4.89 1.37 4.62; C -3.64 2.59 5.26; C -4.48 -0.33 5.25; Cu -5.17 1.53 -4.32; Cu -1.41 2.27 -6.38; Cu -2.68 0.09 -6.38; Si 5.22 -1.55 4.62; Si -1.51 0.39 7.13; Si 1.43 1.12 7.13; Si 0.59 -1.79 7.14; Si 6.91 -2.02 2.07; Cu 3.65 -2.11 -6.38; Cu -3.94 2.28 -6.39; Si -0.67 3.31 7.15; C -0.25 1.61 7.75; Si -2.36 -2.53 7.13; C -1.09 -1.32 7.76; C 1.86 -0.58 7.76; Si 3.54 -1.07 7.13; Cu 4.91 0.09 -6.38; Cu -5.20 0.09 -6.39; Si -3.63 2.58 7.15; Si -4.47 -0.34 7.14; C -3.20 0.87 7.76; C 2.70 2.34 7.76; Cu 1.09 0.84 -8.43; Cu -0.16 -1.35 -8.45; C 1.01 -3.50 7.78; Cu -1.44 0.83 -8.43; C -6.57 1.86 5.26; Cu 2.36 -1.36 -8.44; Cu -0.18 3.03 -8.43; Cu -2.70 -1.35 -8.44; Cu 6.18 -2.10 -6.38; C 4.81 0.15 7.75; C 3.96 -2.77 7.76; Cu 3.62 0.83 -8.44; Cu 1.08 -3.54 -8.46; Cu -1.44 -3.53 -8.44; Cu 2.35 3.03 -8.44; Cu -2.71 3.02 -8.44; Cu -6.47 2.27 -6.39; Cu -3.98 0.83 -8.45; Si -0.24 1.60 9.67; Si -1.07 -1.32 9.66; Cu 4.88 -1.35 -8.44; Si 1.87 -0.58 9.67; Si -6.57 1.85 7.15; Si -3.19 0.86 9.67; C 0.19 -0.10 10.23; Si 2.71 2.34 9.66; Si 1.02 -3.51 9.68; Cu 1.09 -0.61 -10.50; C 6.91 -2.04 7.77; Cu -0.21 1.58 -10.48; Cu -1.46 -0.60 -10.49; C -1.93 2.08 10.23; C 1.02 2.82 10.23; C -2.76 -0.85 10.28; C -0.67 -3.02 10.30; C 3.14 0.64 10.28; Si 4.82 0.14 9.64; C 2.29 -2.29 10.30; Si 3.97 -2.79 9.66; Cu 2.31 1.60 -10.49; Cu -0.20 -2.78 -10.53; Cu -2.76 1.56 -10.50; Cu 3.60 -0.62 -10.50; Cu 2.33 -2.82 -10.52; Cu -2.73 -2.78 -10.50; Cu 1.04 3.80 -10.49; Cu -4.02 -0.61 -10.50; C -4.87 1.36 10.30; C 5.22 -1.56 10.28; Cu -5.29 1.59 -10.52; Cu 4.84 -2.81 -10.49; Si 6.91 -2.05 9.67; Cu -0.15 0.13 12.18; Cu 1.09 -2.03 12.09; Cu -1.46 -2.08 12.10; Cu 2.36 0.23 12.16; Cu -2.72 0.03 12.16; Cu 0.99 2.42 12.18; Cu -1.56 2.25 12.18; Cu 3.51 -2.07 12.10; Cu -4.06 2.26 12.09; Cu 4.82 0.14 12.11; Cu -5.29 0.19 12.10; Cu 5.97 -2.03 12.16; Cu -6.61 2.38 12.09"}, "run_times": ["relaxations with the learned potential PET-MAD, which propose the guest's sites, 3 runs (108 to 163 atoms): 88 to 330 s each on 16 vCPUs (AMD EPYC).", "r²SCAN relaxation, 17 runs (108 to 163 atoms): 95 to 899 s each on 8 vCPUs (AMD EPYC, Intel Xeon).", "r²SCAN single point, with a search for lower electronic states, in the DFT code, 9 runs (108 to 163 atoms): 354 to 1,649 s each on 16 vCPUs (AMD EPYC, Intel Xeon).", "PBEsol stresses of the perfect crystal, for its lattice, in the DFT code (1 atoms): 4 s on 16 vCPUs (AMD EPYC).", "PBEsol single point, with a search for lower electronic states, in the DFT code, 2 runs (108 atoms): 428 to 897 s each on 8 vCPUs (AMD EPYC, Intel Xeon).", "RPBE stresses of the perfect crystal, for its lattice, in the DFT code (1 atoms): 5 s on 16 vCPUs (AMD EPYC).", "RPBE single point, with a search for lower electronic states, in the DFT code, 2 runs (108 atoms): 426 to 741 s each on 8 vCPUs (AMD EPYC, Intel Xeon).", "r²SCAN single point, with a search for lower electronic states, in the DFT code, 3 runs (163 atoms): 42 to 86 s each on one H200.", "PBEsol single point, with a search for lower electronic states, in the DFT code (163 atoms): 457 s on 16 vCPUs (AMD EPYC).", "PBEsol single point, with a search for lower electronic states, in the DFT code, 3 runs (163 atoms): 23 to 76 s each on one H200.", "RPBE single point, with a search for lower electronic states, in the DFT code (163 atoms): 380 s on 16 vCPUs (AMD EPYC).", "RPBE single point, with a search for lower electronic states, in the DFT code, 3 runs (163 atoms): 25 to 63 s each on one H200.", "r²SCAN relaxation (163 atoms): 30 s on one H200.", "r²SCAN relaxation, 5 runs (163 to 164 atoms): 298 to 1,937 s each on 16 vCPUs (AMD EPYC, Intel Xeon).", "r²SCAN single point, with a search for lower electronic states, in the DFT code (164 atoms): 4,822 s on 32 vCPUs (Intel Xeon).", "PBEsol single point, with a search for lower electronic states, in the DFT code (164 atoms): 76 s on one H100.", "RPBE single point, with a search for lower electronic states, in the DFT code (164 atoms): 84 s on one H100."]}